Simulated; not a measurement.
{"formula": "Cs4CrS4", "space_group": "P4_2/nmc", "property": "orbital make-up of the electronic states", "method": {"name": "r²SCAN+rVV10, with Löwdin's projections of the states", "program": "our DFT code", "known_error": "In our tests on 61 crystals, our DFT code and VASP agreed within 0.05 eV on a centre and 1 point on a share nine times in ten, but another choice of orbitals often changes a share by 10 to 60% of itself, and typically moves a centre by 0.1 eV, or by 0.3 for an early metal's d and 0.7 for a metal's p."}, "notes": ["Our DFT code projects the states on free atoms' orbitals, made orthogonal by Löwdin's method, and our own script averages over energy, so counts and shares are approximate.", "A shell's centre is the mean energy of the middle 80% of its filled states, over all its element's atoms, and its marks are the means around their 10% and 90% points. Its count includes its share of the bonds, so a formally empty shell has one too.", "Energies are from the valence-band top, and states are counted down to −17 eV. A shell may have gaps between its marks, so its centre is a mean and needn't be a level. Weight in a distant band can pull a mark far out, and the centre too.", "The shares of the highest filled and the lowest empty state are means over any states that are degenerate with them. Those within 0.3 eV can differ, since a flatter band nearby can outweigh that state.", "The rest of the states lies in shells that aren't named, such as most elements' outer s, or in no orbital, as between the atoms. Most metals' empty p shells aren't projected on, so their neighbours' counts and shares take in part of that weight.", "The empty d shell of Cs isn't projected on, so the other atoms' shares take in part of that weight.", "These states are calculated without spin–orbit coupling, which would split Cs 5p.", "The remaining notes are on the crystal's structure and ground state.", "Without a U, the gap in r²SCAN+rVV10 of a compound with moments on an open d shell can be several times too narrow.", "r²SCAN+rVV10 can choose the wrong magnetic order, or give one to a crystal that really has none."], "caution": "The crystal's structure or ground state is in some doubt; see the notes after the results.", "structure": {"origin_choice": 2, "cell": {"a": 9.44, "c": 7.169}, "sites": [["Cs", "8g", 0.25, 0.0335, 0.6062], ["Cr", "2a", 0.75, 0.25, 0.75], ["S", "8g", 0.25, 0.5566, 0.08]], "relaxed_in": "r²SCAN+rVV10", "starting_structure": "a calculated one from the Alexandria database"}, "values": {"filled_shells": {"Cs 5p": {"electrons_per_atom": 6.0, "centre_eV": -8.68, "lower_mark_eV": -9.0, "upper_mark_eV": -8.4}, "Cr 3d": {"electrons_per_atom": 4.8, "centre_eV": -2.43, "lower_mark_eV": null, "upper_mark_eV": -0.1}, "S 3p": {"electrons_per_atom": 5.0, "centre_eV": -1.96, "lower_mark_eV": -3.1, "upper_mark_eV": -0.7}}, "shares_within_0.3_eV_of_the_valence_band_top_percent": {"S 3p": 51, "Cr 3d": 41, "the rest": 8}, "shares_within_0.3_eV_of_the_conduction_band_bottom_percent": {"Cr 3d": 47, "S 3p": 37, "the rest": 16}, "shares_of_the_highest_filled_state_percent": {"S 3p": 55, "Cr 3d": 40, "the rest": 5}, "shares_of_the_lowest_empty_state_percent": {"Cr 3d": 46, "S 3p": 34, "the rest": 20}}, "ground_state": {"method": "r²SCAN+rVV10", "program": "our DFT code", "energy_above_hull_meV_per_atom": 0, "magnetic_order": "antiferromagnetic", "kind_of_order_is_decided_in_this_method": false}, "notes_on_the_results": {"notes": ["Part of Cr 3d lies far down, among the s bands, which pull its lower mark down to −4.9 eV, so that isn't given as a value.", "The highest energy at which Cs 5p holds most of the states is −8.35 eV, and the next band begins 4.90 eV above that.", "The remaining notes are on the crystal's structure and ground state.", "The magnetic order is undecided, since the lowest states are too close to rank with confidence. The spins lie 7.2 Å or more apart and hardly couple, so they would be paramagnetic at all but the lowest temperatures.", "The gap depends on the order: in r²SCAN+rVV10 and on the same k-points, another state, with a net moment of 2.0 μB per formula unit, has a gap that is 0.12 eV narrower."]}, "run_times": {"this_property": ["Our DFT code, r²SCAN+rVV10 single point with density of states (18 atoms, 36 k-points, 288-point k-mesh for the density of states, spin-polarised): 3.0 min on 16 vCPUs (Intel Xeon)."]}}